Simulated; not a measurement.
{"formula": "Ba2NdBiO6", "space_group": "C2/m", "property": "electric field gradients and quadrupole couplings", "method": {"name": "r²SCAN", "program": "our DFT code", "known_error": "In our tests on 74 crystals, 83 quadrupole couplings of various elements lay typically 10% from the measured ones, and within 25% four times in five, though small ones can be far off."}, "notes": ["The gradients are for atoms at rest. Vzz is the tensor's principal value of largest size. A coupling is the size of eQVzz/h, for the isotope's tabulated quadrupole moment Q (Stone, IAEA, INDC(NDS)-0833, 2021, and for Bi arXiv:2503.19488). A site's number counts its element's sites in the structure's order. The gradients are calculated with harder PAW data than usual, which can change the gradients at elements other than Bi by about a tenth.", "Spin–orbit coupling is left out, which can move the gradients at and beside Bi. In our tests it moved some heavy elements' by next to nothing, and Bi's in Bi₂Se₃ by over half.", "Any hyperfine field from the 4f moments of Nd is left out.", "The remaining notes are on the crystal's structure and ground state.", "Nd is calculated as trivalent, with its 4f electrons held in the core, so their moment and levels are left out. Its PAW file is pslibrary's, regenerated with an added f projector that was set by agreement with VASP.", "The gap in r²SCAN is usually too narrow, but the 4f levels that are left out, above all Pr's and Tb's, can really lie inside a wide gap, and make the real one narrower still.", "The ground state's values with spin–orbit coupling are our DFT code's without it, plus the changes that VASP finds in r²SCAN, since our DFT code can't add it with our PAW files that hold 4f electrons in the core."], "values": {"sites": {"Ba": {"Vzz_1e21_V_per_m2": -6.14, "asymmetry": 0.64, "isotope": "137Ba", "quadrupole_coupling_size_MHz": 35.1, "highest_NQR_line_MHz": 18.7}, "Nd": {"Vzz_1e21_V_per_m2": null}, "Bi": {"Vzz_1e21_V_per_m2": -1.39, "asymmetry": 0.65, "Vzz_axis": "at 54° to its shortest bond (to O)", "isotope": "209Bi", "quadrupole_coupling_size_MHz": 14.2, "highest_NQR_line_MHz": 2.29}, "O1": {"Vzz_1e21_V_per_m2": 8.11, "asymmetry": 0.2, "isotope": "17O", "quadrupole_coupling_size_MHz": 5.02, "highest_NQR_line_MHz": 1.49}, "O2": {"Vzz_1e21_V_per_m2": 7.74, "asymmetry": 0.07, "isotope": "17O", "quadrupole_coupling_size_MHz": 4.79, "highest_NQR_line_MHz": 1.44}}}, "structure": {"cell": {"a": 10.659, "b": 6.169, "c": 6.222, "beta": 125.24}, "sites": [["Ba", "4i", 0.2481, 0, 0.7413], ["Nd", "2a", 0, 0, 0], ["Bi", "2d", 0, 0.5, 0.5], ["O", "4i", 0.2638, 0, 0.1918], ["O", "8j", 0.0395, 0.2604, 0.3042]], "relaxed_in": "r²SCAN", "starting_structure": "a calculated one from the Materials Project"}, "ground_state": {"method": "r²SCAN", "program": "our DFT code", "energy_above_hull_meV_per_atom": 0, "magnetic_order_without_4f_moments": "none"}, "notes_on_the_results": {"notes": ["In 10²¹ V/m², Vzz comes out as −3.12 (asymmetry 0.64) at Nd. That isn't given as a value, since the 4f electrons are frozen as a round shell, which leaves out their own gradient.", "By Löwdin's projections, Bi's p orbital along the axis of Vzz holds 0.57 electrons, and the two across it 0.57 each on average. These counts move charge from anions to cations, so they compare only between sites with like neighbours, and to about 0.03 electron. In our tests an imbalance of under 0.2 electron followed the gradient poorly."]}, "run_times": {"this_property": ["Our DFT code, r²SCAN single point with electric field gradients (10 atoms, 6×6×6 k-mesh, 800 eV cutoff): 26 s on 4 vCPUs (AMD EPYC).", "Our DFT code, r²SCAN single point (10 atoms, 6×6×6 k-mesh): 18 s on 4 vCPUs (AMD EPYC).", "Together these used 2.9 vCPU-minutes."]}}